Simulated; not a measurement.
{"material": "amorphous Sn₅₈Zr₂₆In₁₆ oxide", "family": "amorphous oxide semiconductors", "design": {"base": "Sn", "second": "Zr", "second_percent": 26, "third": "In", "third_percent": 16, "fourth": null, "fourth_percent": 0}, "nominal_atomic_percent": {"In": 5.48, "O": 65.75, "Sn": 19.86, "Zr": 8.9}, "method": "One cell of this glass, which learned potentials quenched from the melt and DFT then relaxed. One cell's values scatter about the glass's. Springs kept the hot anions from pairing. So fast a quench leaves more disorder than a real glass has, and the composition may really crystallise or unmix. VASP then calculated the cells in r²SCAN+rVV10 at one k-point, without spin. A cell counts as relaxed if no force is over 0.15 eV/Å. A learned potential proposes how the ions follow a strain or a field, and directions in which it slides are pinned. That can leave one cell's modulus a fifth too high. The moduli are Voigt's averages, an upper bound. Neighbours are counted within 1.32 times the cation's usual distance to its three nearest anions, and their means are over the cations. The mean bond length averages each kind of bond's median. The formation energy is from the elements' crystals and molecules, whose runs had their own cutoff and k-meshes, with no correction. The electrons' responses are plain r²SCAN's. ε∞ is from our DFT code, by perturbation theory on a 3×3×3 mesh, with the cells as VASP had relaxed them. The ions' part of κ is VASP's, with Born charges from a finite field at one k-point. The spectrum is VASP's, of independent electrons on a 3×3×3 mesh, with the empty bands raised by HSE06's shift. Tauc's line is fitted where α is 30,000 to 200,000 per cm, and no gap is given where it ends well below the cells' lowest transitions. The index is at 633 nm, from our DFT code's ε∞, with that spectrum's dispersion.", "check_against_measurements": {"summary": "Against measurements on dense films and bulk glasses of oxides and oxynitrides, this method's mean error, and its root-mean-square error in a change, were: density 1% low and 5% (45 cases); Young's modulus 18% low and 21% (29 cases); index 1% high and 3% (34 cases); dielectric constant κ 3% low and 37% (76 cases); Tauc gap 13% low and 23% (31 cases, and 1 with no value). Over amorphous materials of all sorts, they were 1% high and 2% for 50 bond lengths, and 1% high and 13% for 53 coordination numbers. No formation energy or thermal conductivity was compared. Those cases had ε∞ from VASP's finite field at one k-point, so the index and κ with our DFT code's ε∞ haven't been compared with measurements.", "properties": {"density": {"bar": "met", "least_change_taken_as_resolved": "12%"}, "Young's modulus": {"bar": "missed, with an error in a change of 21% (23% among films), against a bar of 11% and 64% for predicting no change", "least_change_taken_as_resolved": "26%"}, "refractive index": {"bar": "missed, with an error in a change of 4.1% among films, against a bar of 3.5% and 19% for predicting no change", "least_change_taken_as_resolved": "7%"}, "dielectric constant κ": {"bar": "missed, with an error in a change of 37% (45% among films), against a bar of 15% and 90% for predicting no change", "least_change_taken_as_resolved": "57%"}, "mean bond length": {"bar": "missed, with an error in a change of 2.7% among films, against a bar of 2% and 22% for predicting no change", "least_change_taken_as_resolved": "4%"}, "mean coordination number": {"bar": "missed, with an error in a change of 13% (15% among films), against a bar of 10% and 69% for predicting no change", "least_change_taken_as_resolved": "17%"}}}, "atoms_in_the_cell": {"In": 6, "O": 67, "Sn": 20, "Zr": 9}, "density_g_per_cm3": 6.207, "youngs_modulus_gpa": 140.111, "mean_coordination": 5.971, "mean_bond_length_angstrom": 2.096, "formation_energy_ev_per_atom": -2.258, "static_dielectric_constant": 14.364, "refractive_index": 2.107, "tauc_gap_ev": 2.992, "bulk_modulus_gpa": 115.054, "shear_modulus_gpa": 54.012, "electronic_dielectric_constant": 4.266, "hse06_gap_between_levels_at_gamma_ev": 2.854, "failures": [], "structure_from_the_learned_potential": {"cubic_cell_side_angstrom": 10.98, "positions_angstrom": {"In": [[2.884, 0.094, 3.793], [5.961, 9.185, 3.992], [8.604, 3.726, 4.696], [8.338, 0.489, 3.47], [9.933, 10.055, 9.358], [1.678, 0.112, 7.368]], "O": [[3.148, 0.846, 8.719], [3.076, 10.632, 1.555], [0.673, 8.982, 1.493], [2.866, 9.057, 10.647], [0.397, 8.092, 8.754], [10.739, 4.323, 10.42], [2.483, 4.143, 0.846], [4.473, 8.871, 8.411], [6.101, 6.874, 3.378], [0.656, 6.881, 4.862], [2.26, 9.067, 3.632], [0.794, 4.214, 3.147], [4.79, 8.858, 2.199], [1.726, 6.654, 2.328], [9.211, 8.235, 10.076], [2.17, 8.746, 7.105], [9.377, 1.754, 9.098], [1.05, 1.108, 2.995], [1.756, 0.772, 5.48], [10.252, 2.465, 5.075], [3.339, 6.622, 5.283], [3.792, 5.049, 3.298], [8.422, 0.259, 5.544], [5.751, 6.882, 6.236], [5.842, 9.481, 0.01], [6.493, 4.864, 7.876], [4.907, 0.478, 3.324], [7.771, 7.785, 1.682], [10.237, 6.522, 0.603], [4.038, 6.798, 0.86], [6.38, 5.516, 0.88], [7.303, 8.608, 7.406], [9.944, 10.187, 2.923], [6.855, 1.308, 0.805], [8.241, 5.718, 5.302], [1.865, 4.2, 5.624], [10.799, 9.209, 5.508], [4.21, 1.292, 10.945], [0.416, 2.059, 7.583], [7.858, 8.451, 4.682], [6.056, 2.096, 8.741], [0.663, 5.754, 7.741], [9.965, 10.591, 7.408], [0.988, 10.601, 9.263], [8.141, 2.964, 6.661], [9.631, 10.553, 0.356], [8.389, 4.715, 2.82], [0.911, 1.517, 0.117], [5.488, 3.3, 2.197], [7.303, 2.318, 3.679], [3.369, 6.413, 7.987], [2.142, 3.475, 9.143], [9.915, 7.423, 2.967], [4.089, 3.504, 7.474], [4.502, 9.479, 5.336], [7.78, 3.492, 10.713], [9.261, 1.959, 2.069], [8.521, 5.778, 8.92], [3.174, 2.344, 3.867], [6.976, 10.285, 2.556], [4.889, 4.152, 10.253], [5.496, 1.588, 5.841], [5.886, 4.089, 5.089], [6.332, 7.177, 9.849], [7.643, 10.655, 9.169], [9.479, 7.514, 7.009], [1.539, 6.434, 10.448]], "Sn": [[0.485, 7.582, 6.71], [6.751, 5.109, 9.892], [4.072, 8.051, 6.618], [6.076, 3.095, 6.949], [1.967, 5.608, 4.079], [8.137, 6.715, 3.458], [9.554, 1.534, 6.836], [1.234, 2.552, 4.441], [0.277, 2.655, 9.511], [5.168, 2.365, 4.044], [6.338, 9.101, 9.089], [5.063, 5.809, 4.663], [5.926, 7.569, 0.926], [7.507, 3.166, 1.74], [8.846, 9.361, 6.185], [7.559, 1.533, 9.944], [0.308, 8.691, 3.646], [2.404, 4.679, 7.525], [10.729, 0.672, 1.61], [4.077, 2.551, 9.311]], "Zr": [[10.333, 6.443, 9.579], [5.29, 10.959, 1.374], [4.292, 4.736, 1.228], [2.379, 7.732, 9.244], [2.492, 0.119, 10.594], [7.644, 6.498, 7.102], [0.827, 5.158, 1.105], [2.764, 8.395, 1.64], [9.619, 8.483, 1.085]]}}, "structure_relaxed_by_dft": {"cubic_cell_side_angstrom": 10.986, "positions_angstrom": {"In": [[2.894, 0.093, 3.805], [5.964, 9.2, 3.992], [8.614, 3.729, 4.707], [8.362, 0.487, 3.496], [10.021, 9.973, 9.354], [1.663, 0.07, 7.361]], "O": [[3.064, 0.907, 8.741], [3.088, 10.656, 1.593], [0.681, 8.969, 1.475], [3.027, 9.062, 10.713], [0.268, 8.047, 8.669], [10.757, 4.348, 10.436], [2.484, 4.181, 0.824], [4.459, 8.96, 8.388], [6.098, 6.87, 3.408], [0.658, 6.866, 4.839], [2.256, 9.074, 3.638], [0.792, 4.214, 3.145], [4.82, 8.876, 2.188], [1.73, 6.666, 2.361], [9.188, 8.216, 10.104], [2.124, 8.752, 7.056], [9.381, 1.816, 9.086], [1.055, 1.133, 2.96], [1.735, 0.763, 5.472], [10.268, 2.467, 5.1], [3.324, 6.585, 5.335], [3.804, 5.046, 3.313], [8.441, 0.262, 5.58], [5.73, 6.9, 6.267], [5.906, 9.5, 0.005], [6.489, 4.859, 7.879], [4.931, 0.465, 3.342], [7.762, 7.779, 1.694], [10.208, 6.504, 0.63], [4.057, 6.789, 0.931], [6.383, 5.533, 0.864], [7.32, 8.626, 7.416], [9.959, 10.197, 2.909], [6.886, 1.305, 0.8], [8.204, 5.71, 5.307], [1.873, 4.187, 5.64], [10.785, 9.194, 5.496], [4.248, 1.265, 10.928], [0.443, 1.998, 7.615], [7.857, 8.476, 4.674], [6.045, 2.093, 8.746], [0.601, 5.696, 7.718], [10.026, 10.595, 7.431], [1.186, 10.258, 9.27], [8.142, 2.957, 6.668], [9.665, 10.551, 0.316], [8.379, 4.721, 2.827], [0.881, 1.433, 0.014], [5.512, 3.296, 2.198], [7.329, 2.312, 3.692], [3.272, 6.52, 8.035], [2.14, 3.528, 9.148], [9.912, 7.423, 2.977], [4.092, 3.556, 7.485], [4.475, 9.467, 5.32], [7.774, 3.498, 10.717], [9.283, 1.973, 2.049], [8.512, 5.775, 8.924], [3.186, 2.341, 3.876], [7.008, 10.3, 2.554], [4.89, 4.155, 10.269], [5.501, 1.576, 5.855], [5.875, 4.081, 5.097], [6.31, 7.192, 9.815], [7.663, 10.676, 9.139], [9.44, 7.483, 6.922], [1.506, 6.589, 10.463]], "Sn": [[0.446, 7.531, 6.68], [6.747, 5.111, 9.889], [4.042, 8.064, 6.633], [6.072, 3.091, 6.955], [1.978, 5.583, 4.095], [8.129, 6.719, 3.474], [9.564, 1.539, 6.862], [1.239, 2.547, 4.439], [0.288, 2.7, 9.502], [5.185, 2.356, 4.052], [6.333, 9.137, 9.074], [5.063, 5.811, 4.691], [5.932, 7.582, 0.898], [7.529, 3.162, 1.742], [8.85, 9.365, 6.192], [7.569, 1.534, 9.935], [0.312, 8.685, 3.638], [2.412, 4.741, 7.538], [10.73, 0.671, 1.593], [4.064, 2.573, 9.315]], "Zr": [[10.318, 6.415, 9.599], [5.331, 10.964, 1.381], [4.306, 4.74, 1.247], [2.285, 7.949, 9.237], [2.532, 0.108, 10.632], [7.625, 6.505, 7.11], [0.841, 5.217, 1.122], [2.78, 8.39, 1.66], [9.604, 8.482, 1.097]]}}, "run_times": ["r²SCAN response to a field in our DFT code, 4 runs (97 to 102 atoms): 27 to 35 s each on one H100."]}